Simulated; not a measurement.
{"formula": "Li2VO(SO4)2", "space_group": "I4cm", "property": "magnetic ground state among collinear orders", "method": {"name": "r²SCAN+U (U = 1 eV on V)", "program": "dft", "known_error": "On oxides and halides with a U in our tests, it told rightly whether a magnet has a net moment or is an antiferromagnet in 158 of 184, missed measured ordered moments by 0.3 μB on average, and gave an order to 10 of 11 that really have none. Its competing phases and elements may have used one too. Put on one zero, their energies agreed within 0.13 meV per atom in nine of ten, but about one magnetic run in fifty ended in another state."}, "notes": ["The moments are spins alone, and a site's is that within a sphere whose radius is about 0.4 of its atom's shortest bond.", "A label such as O1 counts that element's sites, in the structure's order.", "A U can give moments to a compound with one d electron that really has none, as it does the metal SrVO₃, and VO₂, whose ions really pair."], "caution": "Some of these results are doubtful; see the notes after them.", "values": {"magnetic_order": "antiferromagnetic", "kind_of_order_is_decided_in_this_method": true, "net_moment_μB_per_formula_unit": 0.0, "site_moments_μB": {"V": [0.72, -0.72], "O1": [0.13, -0.13]}, "list_of_orders": [{"order": "spins opposed in none of the V–V pairs at 4.37 Å and all at 6.23 Å", "energy_meV_per_magnetic_atom": -0.6}, {"order": "the ground state's order (spins opposed in all of the V–V pairs at 4.37 Å and all at 6.23 Å)", "energy_meV_per_magnetic_atom": -0.6}, {"order": "spins opposed in none of the V–V pairs at 4.37 Å and half at 6.23 Å", "energy_meV_per_magnetic_atom": -0.3}, {"order": "spins opposed in half of the V–V pairs at 4.37 Å and half at 6.23 Å", "energy_meV_per_magnetic_atom": -0.3}, {"order": "parallel spins", "energy_meV_per_magnetic_atom": 0}]}, "structure": {"cell": {"a": 8.809, "c": 8.732}, "sites": [["Li", "8c", 0.1116, 0.6116, 0], ["V", "4a", 0, 0, 0.1669], ["S", "8c", 0.1953, 0.6953, 0.6426], ["O", "4a", 0, 0, 0.3476], ["O", "8c", 0.1104, 0.6104, 0.5274], ["O", "8c", 0.1552, 0.6552, 0.7969], ["O", "16d", 0.1366, 0.1755, 0.6142]], "relaxed_in": "r²SCAN+U (U = 1 eV on V)", "starting_structure": "a calculated one from the Materials Cloud three-dimensional crystals database, as copied in the data set Massive Atomic Diversity"}, "ground_state": {"method": "r²SCAN+U", "program": "dft", "energy_above_hull_meV_per_atom": 1}, "notes_on_the_results": {"notes": ["By their coarse meshes of k-points, the list's energies can be several meV off.", "The lowest orders that were compared lie within 1 meV per magnetic atom of each other, so in this method the crystal would order only below about 10 K, if at all, unless other pairs of spins couple more strongly.", "Spins are opposed in all of the V–V pairs at 4.37 Å and in all at 6.23 Å. The spins form alternating (101) layers, 3.1 Å apart.", "This is the lowest state found from eight collinear starts. The list's distances and energies, per V, are from rougher runs with fewer k-points, on the structure relaxed from parallel spins. With the full k-points, and relaxed only where that promised a gain, this state lies 0.5 meV per V below parallel spins. Relaxing this order promised next to no gain, so its structure is the one to which the parallel start relaxed. The order that is lowest in the list has no final run to set against this one, so the pattern of the opposed spins is in doubt. The list leaves out further states, from −0.2 up.", "The electrons with a U may settle in several states, and this is the lowest that a search found in this cell."]}}